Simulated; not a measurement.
{"formula": "Sr4Au3Ge", "space_group": "Pmm2", "property": "plasma frequency and Fermi velocity", "method": {"name": "r²SCAN", "program": "The DFT code and BoltzTraP2 26.3.1", "known_error": "In our tests on 28 metals, its plasma frequencies missed the measured ones by 13% in the median and were mostly too high, most of all in the magnets Fe and FeSn, at 1.7 and 2.6 times the measured."}, "notes": ["BoltzTraP2 interpolated the bands from 408 irreducible k-points. The sums over the Fermi surface are at 300 K, without spin–orbit coupling. The plasma frequency is Drude's, unscreened. All electrons are taken to have one mean free path λ, which isn't calculated. Correlations that make electrons heavier are left out."], "structure": {"cell": {"a": 4.349, "b": 4.655, "c": 11.648}, "sites": [["Sr", "1a", 0, 0, 0], ["Sr", "1b", 0, 0.5, 0.2707], ["Sr", "1c", 0.5, 0, 0.4926], ["Sr", "1d", 0.5, 0.5, 0.7779], ["Au", "1a", 0, 0, 0.7104], ["Au", "1b", 0, 0.5, 0.56], ["Au", "1c", 0.5, 0, 0.2087], ["Ge", "1d", 0.5, 0.5, 0.0603]], "relaxed_in": "r²SCAN", "starting_structure": "a calculated one from the Alexandria database"}, "values": {"plasma_frequency_eV": 3.02, "rms_fermi_velocity_1e5_m_per_s": 3.72, "resistivity_times_mean_free_path_1e-16_ohm_m2": 22.8, "lowest_plasma_frequency_eV": 2.25, "highest_plasma_frequency_eV": 3.52, "resistivity_times_mean_free_path_along_best_axis_1e-16_ohm_m2": 16.1, "resistivity_times_mean_free_path_along_worst_axis_1e-16_ohm_m2": 41.6}, "ground_state": {"method": "r²SCAN", "program": "dft", "energy_above_hull_meV_per_atom": 52, "magnetic_order": "none"}, "notes_on_the_results": {"notes": ["The plasma frequency is 3.52 eV along a, 3.16 along b and 2.25 along c, with a root mean square of 3.02. On their own k-mesh, these sums have 0.75 states per eV and atom at the Fermi level.", "The resistivity times λ is 16.1 × 10⁻¹⁶ Ω m² along a, 21.9 along b and 41.6 along c, with a harmonic mean of 22.8."]}, "run_times": {"this_property": ["r²SCAN single point with band energies (8 atoms, 196 k-points, bands at 72 k-points): 35 s on 4 vCPUs (AMD EPYC).", "r²SCAN single point with band energies, 4 runs (8 atoms, 196 k-points): from 16 s (bands at 168 k-points) to 30 s (bands at 408 k-points) on 16 vCPUs (AMD EPYC), summing to 85 s.", "BoltzTraP2, band interpolation and Boltzmann transport, 3 runs (8 atoms, 7 bands): from 3 s (72 irreducible k-points) to 4 s (408 irreducible k-points) on 4 vCPUs (Intel Xeon), summing to 10 s.", "Together these used 26 vCPU-minutes."]}}